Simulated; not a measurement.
{"formula": "Au7In3", "space_group": "P-3c1", "property": "plasma frequency and Fermi velocity", "method": {"name": "r²SCAN", "program": "The DFT code and BoltzTraP2 26.3.1", "known_error": "In our tests on 28 metals, its plasma frequencies missed the measured ones by 13% in the median and were mostly too high, most of all in the magnets Fe and FeSn, at 1.7 and 2.6 times the measured."}, "caution": "Some of these results are doubtful; see the notes after them.", "values": {"plasma_frequency_eV": null, "rms_fermi_velocity_1e5_m_per_s": null, "resistivity_times_mean_free_path_1e-16_ohm_m2": null}, "structure": {"cell": {"a": 12.476, "c": 8.543}, "sites": [["Au", "2b", 0, 0, 0], ["Au", "4d", "1/3", "2/3", 0.1708], ["Au", "12g", 0.0074, 0.2259, 0.0802], ["Au", "12g", 0.1016, 0.4338, 0.6325], ["Au", "12g", 0.1272, 0.4564, 0.2956], ["In", "6f", 0.8204, 0, 0.25], ["In", "12g", 0.1469, 0.4831, 0.9636]], "relaxed_in": "r²SCAN", "starting_structure": "a measured one from the Crystallography Open Database"}, "ground_state": {"method": "r²SCAN", "program": "dft", "energy_above_hull_meV_per_atom": 0, "magnetic_order": "none"}, "notes_on_the_results": {"notes": ["The sums over the Fermi surface are at 300 K, without spin–orbit coupling. The plasma frequency is Drude's, unscreened. All electrons are taken to have one mean free path λ, which isn't calculated. Correlations that make electrons heavier are left out. The figures below failed a check, so they are only a guide, and aren't given as values.", "The plasma frequency is 3.72 eV in the ab plane and 5.28 along c, with a root mean square of 4.30. The root-mean-square velocity is 7.59 × 10⁵ m/s. On their own k-mesh, these sums have 0.24 states per eV and atom at the Fermi level.", "The resistivity times λ is 27.4 × 10⁻¹⁶ Ω m² in the ab plane and 15.7 along c, with a harmonic mean of 22.0.", "These figures aren't settled: between the two densest k-meshes that were used, the lowest, the middle and the highest plasma frequency differ by 0.35, 0.35 and 0.23 eV, and their root mean square by 7%.", "These figures fail our check of the slopes at some points, where the interpolated ones are about 7% too shallow.", "The remaining notes are on the crystal's structure and ground state.", "The crystal's relaxation began in space group P-3 with 60 atoms in the primitive cell, and ended within 0.03 Å of the higher symmetry of space group P-3c1."]}, "run_times": {"this_property": ["r²SCAN single point with band energies, 25 runs (60 atoms, 48 k-points): from 65 s (bands at 16 k-points) to 9.7 min (bands at 160 k-points) on 16 vCPUs, summing to 2.2 h.", "BoltzTraP2, band interpolation and Boltzmann transport, 6 runs (60 atoms): from 4 s (12 bands, 16 irreducible k-points) to 43 s (13 bands, 2,224 irreducible k-points) on 4 vCPUs (AMD EPYC), summing to 78 s.", "Together these used 35 vCPU-hours."]}}